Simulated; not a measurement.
{"formula": "Y3RhPd2Sn3", "space_group": "P-62m", "property": "band gap", "method": {"name": "HSE06, without phonons or spin–orbit coupling", "program": "dft", "known_error": "In our tests HSE06 closed several narrow gaps, of up to 0.3 eV, and an optical one of 0.75 eV. A zero can also be false where the real crystal has a lower symmetry."}, "structure": {"cell": {"a": 7.63, "c": 3.819}, "sites": [["Y", "3f", 0.4016, 0, 0], ["Rh", "1a", 0, 0, 0], ["Pd", "2d", "1/3", "2/3", 0.5], ["Sn", "3g", 0.7407, 0, 0.5]], "relaxed_in": "r²SCAN", "starting_structure": "a calculated one from the Open Quantum Materials Database"}, "values": {"band_gap_eV": 0.0, "band_gap_with_spin_orbit_eV": null}, "ground_state": {"method": "r²SCAN", "program": "dft", "energy_above_hull_meV_per_atom": 0, "band_gap_eV": 0.0, "band_gap_with_spin_orbit_eV": 0.0, "magnetic_order": "none"}, "notes_on_the_results": {"notes": ["HSE06 with spin–orbit coupling wasn't run, since so plain a metal would have no gap with it either."]}, "run_times": {"this_property": ["HSE06 single point with band energies (9 atoms, 112 k-points, bands at 7 k-points): 58 s on 16 vCPUs (AMD EPYC)."]}}